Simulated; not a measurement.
{"formula": "C14H10FNO2", "space_group": "P2_1", "property": "relaxed structure and formation energy", "method": {"name": "r²SCAN+rVV10", "program": "dft", "known_error": "On molecular and organic crystals with hydrogen in our tests, none with a Hubbard U, it put 14 formation energies 0.1 eV per atom below their measured enthalpies, and made volumes 5% too small, on average. Its competing phases and elements may have used any of our builds. Put on one zero, their energies agreed within 0.13 meV per atom in nine of ten, but about one magnetic run in fifty ended in another state."}, "notes": ["The hull is built from a list of measured and predicted phases of these elements, in the same method. Most of those were relaxed by a learned potential and then loosely by DFT, which in a few left the potential's cell as it was.", "The formation energy leaves out zero-point energy, which matters with so much hydrogen.", "The cohesive energy is relative to free atoms, and not to free molecules.", "An organic compound can lie far above the hull and still keep, since its bonds change only over high barriers.", "The groups are judged by their atoms' distances, and leave out bonds to metals.", "A label such as C1 counts that element's sites, in the structure's order.", "The formation energy is relative to graphite, H₂ molecules, O₂ molecules, N₂ molecules and F₂ molecules.", "Our list of phases has no other structure of this formula, so none was compared.", "In a crystal of molecules, the gap in r²SCAN+rVV10 was typically 35 to 45% narrower than by G₀W₀ in our tests."], "structure": {"cell": {"a": 4.168, "b": 9.169, "c": 13.566, "beta": 94.37}, "sites": [["C", "2a", 0.0067, 0, 0.0711], ["C", "2a", -0.0002, 0.1745, 0.685], ["C", "2a", 0.0242, 0.8134, 0.2711], ["C", "2a", 0.1134, 0.4366, 0.6884], ["C", "2a", 0.1559, 0.4107, 0.3118], ["C", "2a", 0.15, 0.5509, 0.2702], ["C", "2a", 0.1682, 0.164, 0.5999], ["C", "2a", 0.2725, 0.4181, 0.6042], ["C", "2a", 0.3021, 0.2959, 0.2666], ["C", "2a", 0.3017, 0.5709, 0.1818], ["C", "2a", 0.306, 0.2844, 0.5585], ["C", "2a", 0.3305, 0.7153, 0.1369], ["C", "2a", 0.4421, 0.3161, 0.1773], ["C", "2a", 0.443, 0.4534, 0.1357], ["H", "2a", 0.0244, 0.9189, 0.0132], ["H", "2a", 0.044, 0.3911, 0.38], ["H", "2a", 0.0773, 0.1072, 0.0457], ["H", "2a", 0.0988, 0.5427, 0.7224], ["H", "2a", 0.1966, 0.0589, 0.5654], ["H", "2a", 0.2369, 0.5008, 0.9047], ["H", "2a", 0.3085, 0.1892, 0.301], ["H", "2a", 0.4427, 0.2752, 0.4941], ["H", "2a", 0.4468, 0.9725, 0.9327], ["H", "2a", 0.4483, 0.7258, 0.8591], ["O", "2a", 0.2365, 0.9668, 0.1535], ["O", "2a", 0.4703, 0.7401, 0.0623], ["N", "2a", 0.1895, 0.8269, 0.187], ["F", "2a", 0.4066, 0.5367, 0.5646]], "relaxed_in": "r²SCAN+rVV10", "before_relaxation": {"source": "a measured one from the Crystallography Open Database", "space_group": "P2_1", "cell": {"a": 4.219, "b": 9.333, "c": 13.852, "beta": 93.13}, "sites": [["C", "2a", 0.007, 0, 0.0714], ["C", "2a", 0.0095, 0.1853, 0.6858], ["C", "2a", 0.0155, 0.8197, 0.2701], ["C", "2a", 0.1188, 0.4424, 0.6917], ["C", "2a", 0.1388, 0.4238, 0.3124], ["C", "2a", 0.1389, 0.5609, 0.2706], ["C", "2a", 0.1779, 0.1786, 0.6016], ["C", "2a", 0.2766, 0.427, 0.6087], ["C", "2a", 0.2817, 0.3105, 0.2683], ["C", "2a", 0.2921, 0.5779, 0.1844], ["C", "2a", 0.3114, 0.2985, 0.5623], ["C", "2a", 0.322, 0.7189, 0.1383], ["C", "2a", 0.4232, 0.3273, 0.1817], ["C", "2a", 0.4307, 0.4607, 0.1401], ["H", "2a", 0.0308, 0.9304, 0.0194], ["H", "2a", 0.0394, 0.4092, 0.3715], ["H", "2a", 0.047, 0.0967, 0.0473], ["H", "2a", 0.1012, 0.5331, 0.7221], ["H", "2a", 0.2009, 0.0887, 0.5706], ["H", "2a", 0.2093, 0.4948, 0.9063], ["H", "2a", 0.2828, 0.2189, 0.2982], ["H", "2a", 0.424, 0.2925, 0.5049], ["H", "2a", 0.4695, 0.9734, 0.9192], ["H", "2a", 0.4853, 0.7475, 0.8489], ["O", "2a", 0.2326, 0.9676, 0.1512], ["O", "2a", 0.4622, 0.7403, 0.0644], ["N", "2a", 0.1818, 0.83, 0.1856], ["F", "2a", 0.4082, 0.5462, 0.5707]]}}, "values": {"formation_energy_eV_per_atom": -0.162, "energy_above_hull_meV_per_atom": 296, "cohesive_energy_eV_per_atom": 5.26, "band_gap_eV": 2.83, "gap_is_direct": false, "least_direct_gap_eV": 3.12, "density_g_per_cm3": 1.56, "volume_Å3_per_atom": 9.23, "magnetic_order": "none", "covalent_groups_of_non_metals_per_formula_unit": {"C14H10FNO2": 1}, "dimensions_of_bonding": 0, "is_polar": true, "nearest_neighbours_Å": {"C–H": 1.08, "C–O": 1.23, "C–F": 1.35, "C–C": 1.37, "C–N": 1.38, "O–N": 1.38}, "neighbours": {"C1": "3 H at 1.09 Å and 1 O at 1.45 Å", "C2, C6 and C10": "3 C at 1.40 to 1.47 Å", "C3": "1 N at 1.38 Å and 2 C at 1.40 and 1.41 Å", "C4, C5, C7, C9, C11, C13 and C14": "1 H at 1.08 Å and 2 C at 1.37 to 1.40 Å (C–C–C 118 to 122°)", "C8": "1 F at 1.35 Å and 2 C at 1.37 and 1.39 Å", "C12": "1 O at 1.23 Å, 1 N at 1.38 Å and 1 C at 1.47 Å", "H1, H2, H3, H4, H5, H6, H7, H8, H9 and H10": "1 C at 1.08 to 1.09 Å", "O1": "1 N at 1.38 Å and 1 C at 1.45 Å (N–O–C 110°)", "O2": "1 C at 1.23 Å", "N": "1 O at 1.38 Å and 2 C at 1.38 Å", "F": "1 C at 1.35 Å"}, "lowest_mixture_of_other_formulas": [{"formula": "C", "share_of_atoms": 0.482}, {"formula": "H2O", "space_group": "R-3", "share_of_atoms": 0.214, "formation_energy_eV_per_atom": -1.067, "structure_is_from": "the Materials Project"}, {"formula": "NH4F", "space_group": "P-43m", "share_of_atoms": 0.214, "formation_energy_eV_per_atom": -0.962, "structure_is_from": "our own calculations"}, {"formula": "CH4", "space_group": "I-43m", "share_of_atoms": 0.089, "formation_energy_eV_per_atom": -0.258, "structure_is_from": "the Materials Project"}], "energy_above_that_mixture_meV_per_atom": 296}, "measured": ["Measured at 150 K: a = 4.219 Å, b = 9.333 Å, c = 13.852 Å and β = 93.13° (Liang et al., The Journal of organic chemistry, 2017; COD 4032378). The relaxed volume is 5.1% smaller. In the measured cell, the relaxed fractional coordinates put every atom but H within 0.11 Å of its measured place, and every H within 0.26 Å. A measured place of H is often rough, above all where it was found with X-rays, which hardly see H and put it too near the atom that it is bonded to."], "notes_on_the_results": {"notes": ["DFT reaches this structure both by itself and after a learned potential has taken the relaxation's first steps. No distortion of lower symmetry was looked for, except any that an order of spins or orbitals brings, so the crystal may be unstable against one.", "Its volume ends 5% smaller than in the measured structure from which it began. The calculation leaves out thermal and zero-point expansion.", "The strongest bonds, judged by their lengths, form separate C₁₄H₁₀O₂NF groups, and the shortest contact between those is H–H at 2.17 Å. Between atoms other than H it is C–F at 3.11 Å.", "The NH₄F in the mixture lies 11 meV per atom below a measured form, which is in space group P6_3mc (COD 2107259).", "No moments survive from a start with parallel spins.", "The band gap is indirect, from the zone-boundary point k = (0.5, 0, −0.5) to the zone-boundary point k = (0, 0, 0.5). The least direct gap lies at the zone-boundary point k = (0.5, 0, −0.5). Here k is in the reciprocal axes of the conventional cell."]}, "run_times": {"relaxation_and_ground_state": ["The learned potential PET-MAD, first guess at the structure, which DFT may not use (56 atoms): 33 s on 4 vCPUs (AMD EPYC).", "r²SCAN+rVV10 single point, 2 runs (56 atoms, spin-polarised): 16 s (16 k-points) and 17 s (20 k-points) on 16 vCPUs (AMD EPYC).", "r²SCAN+rVV10 relaxation, 4 runs (56 atoms): from 13 s (20 k-points, 2 steps) to 47 s (16 k-points, 16 steps) on 16 vCPUs (AMD EPYC), summing to 1.9 min.", "r²SCAN+rVV10 single point with band energies, 2 runs (56 atoms, 20 k-points): 19 s (bands at 38 k-points) and 34 s (bands at 71 k-points) on 16 vCPUs (AMD EPYC).", "Together these used 56 vCPU-minutes."]}}